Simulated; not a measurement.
{"reaction": "GeH2(CO) → GeH2 + CO", "what": "Loss of CO from carbonyldihydridogermanium as a neutral molecule, in the gas", "ligands": {"CO": "carbonyl"}, "about": "Each species is calculated as one uncharged molecule in vacuum, in its lowest form found, whatever its form in a real solid, liquid or vapour. Molecules are chosen to fill series, and some have never been made.", "series": ["Loss of CO from MH2(CO) as a neutral molecule, in the gas", "Loss of L from GeH2L as a neutral molecule, in the gas"], "method": {"program": "The DFT code, in Gaussian basis sets, with all electrons and scalar relativity (X2C).", "structures": "Shapes, conformers and spins were searched with the learned potential OrbMol-v2. The lowest few of each spin were then relaxed in PBE0-D3(BJ), which also gave the harmonic vibrations. That used x2c-TZVPPall on C and H, and the energies' basis on other atoms.", "energies": "Single points on those structures, each with a search for lower electronic states, in x2c-TZVPPall (quadruple zeta from K on) with added diffuse functions, and with no counterpoise correction. Open shells are unrestricted, and so is a singlet where that lowers it. Each species has the spin that is lowest in ωB97M-V, which is the main method. ωB97M(2) is a double hybrid.", "CCSD(T)": "On restricted Hartree–Fock orbitals, in x2c-TZVPPall, plus MP2's change on going to x2c-QZVPPall with added diffuse functions. Hf to Hg instead have cc-pwCVTZ-PP and cc-pwCVQZ-PP, with core potentials. The valence is correlated, with any shells just under it, and the rest is frozen. It isn't extrapolated to a complete basis.", "thermal_terms": "An ideal gas at 1 bar, of rigid rotors with PBE0-D3(BJ)'s unscaled harmonic vibrations. The entropy of modes under about 100 cm⁻¹ is damped by Grimme's formula. Only one conformer counts, so entropies and free energies of floppy molecules are rough. All the methods share these terms, and the spin–orbit shift.", "charges_and_bond_orders": "Intrinsic charges and spin populations come from the DFT code's own form of intrinsic atomic orbitals, and bond orders are Wiberg–Mayer indices in similar orbitals.", "spin_orbit_coupling": "Only degenerate radicals' first-order lowering is counted, from their PBE0 orbitals, or for a free atom from the DFT code's built-in PBE atom."}, "check_against_measurements": "This reaction counts as unchecked, as the check had too few cases like it. On 25 measured binding enthalpies of neutral ligands (mostly CO on transition metals, and amines and ethers on group 13), ωB97M-V is off by a mean of 13 kJ/mol (12%), and misses the marks that were set beforehand.", "check_of_the_search": "Of 139 random reactions that were searched again, with 2.5 times the effort and other random starts, 0 of 263 species and 2 of 32 saddles came out over 4 kJ/mol lower. The largest fall in a barrier was 41 kJ/mol (13%). The reaction enthalpies moved by a mean of 0.1 kJ/mol (0.04%). That leaves out 1 whose repeat hadn't ended.", "products_less_reactants": {"enthalpy_at_298_K_kJ_per_mol": {"ωB97M-V": 62.2, "PBE0-D3(BJ)": 93.3, "r²SCAN-D4": 107.9, "ωB97M(2)": 67.8, "CCSD(T)": 63.5}, "agreement": "The 5 values agree on its sign. They span 46 kJ/mol, or 73% of ωB97M-V's.", "its_parts_kJ_per_mol": {"ωB97M-V electronic energy": 70.2, "spin–orbit shift": 0.0, "PBE0-D3(BJ) zero-point energy": -12.3, "heating to 298 K": 4.3}, "PBE0-D3(BJ)_entropy_at_298_K_J_per_mol_K": 130, "ωB97M-V_Gibbs_energy_at_1_bar_kJ_per_mol": {"298 K": 24, "500 K": -3, "700 K": -28}, "D3(BJ)_dispersion's_part_of_PBE0's_value_kJ_per_mol": 3.8}, "the_broken_bond_in_PBE0-D3(BJ)": {"ligand": "CO", "distances_Å": {"Ge–C": 2.006}, "bond_order": 1.0, "relaxed_force_constant_N_per_m": 131, "ligand's_intrinsic_charge_e": 0.13, "ligand's_Bader_charge_e": -0.13, "electronic_energy_to_part_the_unrelaxed_fragments_kJ_per_mol": 101, "their_relaxation_afterwards_kJ_per_mol": {"the rest": -1, "the ligand": 0}}, "ceilings_on_the_rate": {"method": "A rough ceiling, as no path was searched: the equilibrium constant, times the rate at which the two products would rejoin if every collision of hard spheres 5 Å across did so, and at most kT/h. A barrier to rejoining, a change of spin or the need to line up makes the real rate lower, perhaps by powers of ten. It's the forward rate alone, in the high-pressure limit, so a small molecule at a reactor's pressure can be far slower, and a surface far faster. The rates aren't checked against measurements, and an error of 10 kJ/mol changes one 8-fold at 300 °C. The methods share their entropies, whose error can be tenfold too, and isn't in the spread.", "200 °C": {"log10_of_the_rate_per_s": {"ωB97M-V": 9.8, "PBE0-D3(BJ)": 6.4, "r²SCAN-D4": 4.8, "ωB97M(2)": 9.2, "CCSD(T)": 9.7}, "spread_across_methods_in_powers_of_ten": 5.0, "in_ωB97M-V": {"set_by": "the products' parting", "ΔH_kJ_per_mol": 62, "log10_of_the_prefactor_of_exp(−ΔH/RT)_per_s": 16.6}}, "300 °C": {"log10_of_the_rate_per_s": {"ωB97M-V": 11.0, "PBE0-D3(BJ)": 8.1, "r²SCAN-D4": 6.8, "ωB97M(2)": 10.5, "CCSD(T)": 10.9}, "spread_across_methods_in_powers_of_ten": 4.2, "in_ωB97M-V": {"set_by": "the products' parting", "ΔH_kJ_per_mol": 61, "log10_of_the_prefactor_of_exp(−ΔH/RT)_per_s": 16.5}}, "400 °C": {"log10_of_the_rate_per_s": {"ωB97M-V": 11.8, "PBE0-D3(BJ)": 9.3, "r²SCAN-D4": 8.2, "ωB97M(2)": 11.3, "CCSD(T)": 11.7}, "spread_across_methods_in_powers_of_ten": 3.5, "in_ωB97M-V": {"set_by": "the products' parting", "ΔH_kJ_per_mol": 60, "log10_of_the_prefactor_of_exp(−ΔH/RT)_per_s": 16.4}}}, "species": [{"species": "GeH2(CO)", "name": "carbonyldihydridogermanium", "formula": "CH2GeO", "spin": "singlet", "starts_relaxed": {"by the learned potential": 32, "by DFT, until clearly higher": 3}, "in_PBE0-D3(BJ)": {"bonds_to_the_centre": [{"ligand": "H", "count": 2, "distances_Å": {"Ge–H": 1.58}, "bond_order": 0.91, "relaxed_force_constant_N_per_m": 206, "ligand's_intrinsic_charge_e": -0.07}, {"ligand": "CO", "count": 1, "distances_Å": {"Ge–C": 2.006}, "bond_order": 1.0, "relaxed_force_constant_N_per_m": 131, "ligand's_intrinsic_charge_e": 0.13}], "angles_degrees": {"C–Ge–H": [83], "H–Ge–H": [94]}, "centre's_charge_e": {"intrinsic": 0.02, "Bader": 0.82}, "dipole_moment_D": 0.61, "highest_filled_level_eV": -6.95, "orbital_gap_eV": 5.29, "zero_point_energy_kJ_per_mol": 54.1, "entropy_at_298_K_J_per_mol_K": 288, "strongest_harmonic_infrared_bands_[cm⁻¹,km/mol]": [[652, 39], [883, 54], [1921, 150], [1932, 205], [2171, 530]], "atoms_Å": "Ge 0.000 0.000 0.000; H 1.358 -0.801 -0.095; H 0.675 1.288 0.618; C 0.028 -0.637 1.902; O -0.119 -1.038 2.947"}}, {"species": "GeH2", "name": "germylene", "formula": "H2Ge", "spin": "singlet", "spins_tried": ["singlet", "triplet"], "starts_relaxed": {"by the learned potential": 18, "by DFT, until clearly higher": 6}, "in_PBE0-D3(BJ)": {"bonds_to_the_centre": [{"ligand": "H", "count": 2, "distances_Å": {"Ge–H": 1.589}, "bond_order": 0.99, "relaxed_force_constant_N_per_m": 214, "ligand's_intrinsic_charge_e": -0.1}], "angles_degrees": {"H–Ge–H": [91]}, "centre's_charge_e": {"intrinsic": 0.2, "Bader": 0.81}, "dipole_moment_D": 0.24, "highest_filled_level_eV": -6.96, "orbital_gap_eV": 3.93, "zero_point_energy_kJ_per_mol": 28.4, "entropy_at_298_K_J_per_mol_K": 220, "strongest_harmonic_infrared_bands_[cm⁻¹,km/mol]": [[932, 56], [1906, 318], [1917, 357]], "atoms_Å": "Ge 0.000 0.000 0.000; H 1.074 0.072 -1.170; H 0.936 -0.985 0.825"}}, {"species": "CO", "name": "carbon monoxide", "formula": "CO", "smiles": "[C-]#[O+]", "spin": "singlet"}], "run_times": ["search over shapes, conformers and spins, with the learned potential OrbMol-v2, 3 runs (2 to 5 atoms): 11 to 30 s each on 4 vCPUs (AMD EPYC, Intel Xeon).", "PBE0-D3(BJ) relaxations and vibrations, in the DFT code, 3 runs (2 to 5 atoms): 6 to 80 s each on 4 vCPUs (AMD EPYC).", "single points in four functionals, with PBE0's charges and bond orders, in the DFT code, 3 runs (2 to 5 atoms): 9 to 44 s each on 4 vCPUs (AMD EPYC).", "CCSD(T) in a triple-zeta basis, and MP2 in a quadruple-zeta one, in the DFT code (5 atoms): 18 s on 8 vCPUs (AMD EPYC).", "CCSD(T) in a triple-zeta basis, and MP2 in a quadruple-zeta one, in the DFT code, 2 runs (2 to 3 atoms): 3 to 5 s each on 4 vCPUs (AMD EPYC).", "PBE0-D3(BJ) single points of the two unrelaxed fragments, in the DFT code (3 atoms): 9 s on 4 vCPUs (AMD EPYC)."]}